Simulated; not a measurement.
{"formula": "Ba2IrCu", "space_group": "R3m", "property": "one free layer's structure and bands, and the energy to peel it off the crystal", "method": {"name": "r²SCAN+rVV10", "program": "dft", "known_error": "Layers with moments or a Hubbard U are all but untested against measurement, and in our tests of r²SCAN+rVV10 on others its exfoliation energies lay within the wide scatter of measurements for three crystals and 35% under the one measurement for a fourth, and of gapless layers only graphene has been compared, whose work function it put 0.3 eV too low."}, "notes": ["Those differ slightly, which adds to the error of any difference between the runs, and can by itself fail a check.", "The layer's values leave out spin–orbit coupling.", "r²SCAN can give a metal moments that the real one lacks, so the layer's may be false, and so may the bands that it has with them.", "The layer was relaxed with about 14 Å of vacuum between its images, keeping its symmetry, and wasn't tested for distortions or unstable vibrations. Its cell is converged to about 0.3% by its stress, with any steps made between relaxations in fixed cells.", "The space group and the ground state are the bulk crystal's, as are the sizes of the errors in the later notes, though their warnings about the method hold for the layer too."], "caution": "Some of these results are doubtful; see the notes after them.", "structure": {"free_layer": {"layer_group_in_its_standard_setting": "p-6m2", "cell": {"a": 4.387, "b": 4.387, "gamma": 120.0}, "columns": ["element", "x", "y", "height_Å"], "atoms": [["Ba", 0.0, 0.0, -1.98], ["Ba", 0.0, 0.0, 1.98], ["Ir", 0.3333, 0.6667, 0.0], ["Cu", 0.6667, 0.3333, 0.0]], "relaxed_in": "r²SCAN+rVV10"}, "bulk_crystal": {"cell": {"a": 4.36, "c": 25.035}, "sites": [["Ba", "3a", 0, 0, 0], ["Ba", "3a", 0, 0, 0.1615], ["Ir", "3a", 0, 0, 0.4141], ["Cu", "3a", 0, 0, 0.7475]], "relaxed_in": "r²SCAN+rVV10", "starting_structure": "a calculated one from the Open Quantum Materials Database"}}, "values": {"exfoliation_energy_meV_per_Å2": 36.7, "exfoliation_energy_meV_per_atom": 151, "layer_band_gap_eV": 0.0, "layer_states_at_fermi_level_per_eV_per_atom": 0.5, "layer_work_function_eV": 2.81, "layer_magnetic_order": "ferromagnetic", "layer_net_moment_μB_per_formula_unit": 0.71, "layer_thickness_between_outermost_nuclei_Å": 3.96, "layer_strain_when_freed_percent": 0.6, "layer_spacing_in_the_crystal_Å": 8.35, "shortest_contact_between_layers_Å": 4.98}, "ground_state": {"method": "r²SCAN+rVV10", "program": "dft", "energy_above_hull_meV_per_atom": 26, "magnetic_order": "none"}, "notes_on_the_results": {"notes": ["Unlike the crystal, the free layer has moments, from a start with parallel spins, which alone was tried.", "The shortest contact between the crystal's layers is Ba–Ba, which may be partly a chemical bond, unlike those in the van der Waals crystals of our tests."]}, "run_times": {"this_property": ["r²SCAN+rVV10 single point (4 atoms, 1,352 k-points): 82 s on 4 vCPUs (AMD EPYC).", "r²SCAN+rVV10 single point (4 atoms, 1,352 k-points): 53 s on 16 vCPUs (AMD EPYC).", "r²SCAN+rVV10 single point, 4 runs (4 atoms, 169 k-points, cell with vacuum): from 16 s to 1.7 min (spin-polarised) on 4 vCPUs (AMD EPYC), summing to 4.7 min.", "r²SCAN+rVV10 relaxation in a fixed cell, 3 runs (4 atoms, 169 k-points, spin-polarised, cell with vacuum, 4 steps): 62 to 67 s each on 16 vCPUs (AMD EPYC), summing to 3.2 min.", "r²SCAN+rVV10 single point with band energies (4 atoms, 169 k-points, bands at 90 k-points, spin-polarised, cell with vacuum): 33 s on 16 vCPUs (AMD EPYC).", "Together these used 99 vCPU-minutes."]}}